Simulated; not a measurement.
{"formula": "WO3", "space_group": "P2_1/c", "property": "point defect", "of": {"defect": "Cl on O's site", "site": ["O", "4e", 0.2238, 0.0355, 0.5055]}, "method": {"name": "r²SCAN supercell at one k-point, searched from several starting structures in PBEsol, relaxed in VASP, given its energies by single points in our DFT code, corrected for its size, and set against HSE06's band edges, with VASP's changes of energy in a larger supercell of 128 atoms", "program": "VASP 6.6.1 for the supercells' structures, with our DFT code for their energies, our DFT code for the band edges and the permittivity, and pydefect 0.10.1 for the correction", "known_error": "Twenty donors' levels were 0.15 eV from measured ones on average, but the seven deeper than 0.1 eV were 0.4 off and the worst 1.4; formation energies were 0.5 eV off for Schottky and Frenkel pairs, nearly all in halides, and a like calculation of neutral oxygen vacancies was 0.8 eV off; those tests had no larger supercell. All those tests but the oxygen vacancies' had VASP's energies for the supercells, and not our DFT code's. The cells weren't relaxed again in our DFT code, which would usually change the energies only slightly."}, "notes": ["Only the nearest neighbours are listed, so longer bonds may be left out. An element's sites are numbered in the order in which the structure lists them. In such a compound of W, HSE06's gap may be too wide as well as too narrow, and the levels' depths err with it. The edges' error also passes into the formation energies of charged states, and of those with a shallow or localised carrier.", "The remaining notes are on the crystal's structure and ground state.", "The gap in r²SCAN is typically 20 to 30% too narrow, by our tests."], "values": {"host_band_gap_eV": 2.9, "stable_charges": [1, 0], "further_charges_may_be_stable": true, "transition_levels": [{"charges": "+1/0", "above_valence_band_eV": 2.9, "below_conduction_band_eV": 0.0, "kind": "shallow donor"}], "formation_energy_with_fermi_level_at_valence_band_top_eV": {"+1": -1.65, "0": 1.25}, "formation_energy_with_fermi_level_in_mid_gap_eV": -0.2, "growth_for_these_energies": {"favours_the_defect": "most", "chemical_potentials_from_elements_at_0_K_eV": {"Cl": -1.2, "O": -2.29}, "in_equilibrium_with": ["Cl₂ gas at 1000 K and 1 bar", "solid W₉O₂₆ (structure by analogy)"]}}, "structure": {"cell": {"a": 7.341, "b": 7.554, "c": 10.603, "beta": 133.12}, "sites": [["W", "4e", 0.0331, 0.0301, 0.2807], ["W", "4e", 0.4688, 0.5255, 0.7168], ["O", "4e", 0.0229, 0.2406, 0.7353], ["O", "4e", 0.2134, 0.0106, 0.9951], ["O", "4e", 0.2238, 0.0355, 0.5055], ["O", "4e", 0.2787, 0.5339, 0.2787], ["O", "4e", 0.2801, 0.5336, 0.7807], ["O", "4e", 0.5026, 0.7405, 0.2206]], "relaxed_in": "r²SCAN", "starting_structure": "a measured one from the Crystallography Open Database"}, "ground_state": {"method": "r²SCAN", "program": "our DFT code", "energy_above_hull_meV_per_atom": 0, "magnetic_order": "none"}, "notes_on_the_results": {"notes": ["Charges from +1 to −1 were calculated, in a supercell of 64 atoms whose images lie 10.5 Å apart. There, at one mean-value k-point, away from Γ, VASP relaxed 25 defect structures with PBEsol, and then, with r²SCAN, the best at each charge that the defect held. A relaxation stops, often at its first step in the second functional, once it is predicted to gain under 4 meV more in the first or 8 meV in the second, and that gain is counted. One that runs out of steps may have up to 50 meV left. The size correction (after Kumagai and Oba) uses a static permittivity of 11 to over 200 by axis. Each of three sites of O had its own search through the charges. The numbers here are for the site O3, on which the defect costs least in r²SCAN, to within 0.05 eV, at a charge of +1. Of the six sites that O has, only three were calculated.", "Aligned by the mean electrostatic potential, HSE06's valence-band top lies 0.67 eV below r²SCAN's, and its conduction-band bottom 0.30 eV above r²SCAN's, whose gap is 1.93 eV with the supercell's settings. These values leave out spin–orbit coupling, which narrows the ground state's gap by 0.08 eV. Unless it is said below, a deep level stays put while those edges move, so its depth changes by that edge's shift.", "The formation energies and levels are from single points in our DFT code with r²SCAN, at the same k-point, on the structures that VASP relaxed: the perfect cell's and the defect's at a charge of +1. The elements' energies are our DFT code's too, as the chemical potentials are. The structures, the spins, the orbitals that decide which states count, the band masses and the changes in the larger supercell are VASP's. So are r²SCAN's own gap and band edges above. Any other structure's energy is VASP's, plus the two codes' difference at the nearest of those charges.", "With r²SCAN, VASP also relaxed the states that are stable or nearly so in a larger supercell, of 128 atoms whose images lie 13.0 Å apart, and corrected them likewise. That changed their energies by +0.19 eV at +1. The results include those changes, while the structures and any other state's energy are the first cell's. Counting from the valence-band top, the first cell alone gave (+1/0) shallow, under 0.01 eV from the conduction-band bottom by a hydrogen-like model. A still larger cell might move the formation energy by up to as much again, either way.", "The level (+1/0) is shallow: no deeper state of its electron was found by a search that began in PBEsol, and a hydrogen-like model with a calculated band mass of 0.44 free-electron masses binds it by under 0.01 eV.", "At a charge of +1, it has 2 W at 2.40 to 2.47 Å and 6 O at 2.73 to 2.91 Å, where O had 2 W at 1.76 to 2.16 Å and 4 O at 2.69 to 2.74 Å, and lies 0.6 Å off the site.", "At a charge of −1 each of the search's usual starting structures that settled in PBEsol, on this site and two others, left the extra electrons in its conduction band, which lies too low, or just below it, in an orbital that reaches far from the defect. In the perfect supercell, the best of nine other k-points puts the lowest empty level 0.33 eV higher than the usual one does. So twelve distorted starting structures were relaxed again at that k-point, whose total energies can't be set against the usual one's. None on this site gave a settled structure with those electrons localised below the usual k-point's conduction band. A DX centre isn't ruled out.", "The levels on the other sites are only for information, and are from r²SCAN's energies in the first supercell, counted from HSE06's valence-band top. On O1 it costs 0.18 eV more in mid-gap, and has (+1/0) shallow, under 0.01 eV from the conduction-band bottom by a hydrogen-like model. On O5 it costs 0.45 eV more in mid-gap, and has (+1/0) shallow, under 0.01 eV from the conduction-band bottom by a hydrogen-like model.", "Cl₂ and O₂ are taken as no richer than at 1000 K and 1 bar, and all else is at 0 K. With the Fermi level less than 1.65 eV above the valence-band top its energy is below zero, so it would form until it had pushed the Fermi level back."]}, "run_times": {"this_property": ["Our DFT code, HSE06 single point with band energies (32 atoms, 3×3×3 k-mesh, bands at 6 k-points): 4.5 min on 16 vCPUs (AMD EPYC).", "Our DFT code, r²SCAN single point with band energies (32 atoms, 54 k-points, bands at 4 k-points): 7 s on 16 vCPUs (AMD EPYC).", "Our DFT code, r²SCAN DFPT Γ-point phonons, permittivity and Born charges with their ground state (32 atoms, 36 k-points, 36-point k-mesh for the density and further k-points of its own for the field's response): 10 s on one H100 GPU.", "Our DFT code, r²SCAN DFPT Γ-point phonons with their ground state (32 atoms, 128 k-points): 2.9 min on 16 vCPUs (AMD EPYC).", "pydefect, finite-size charge corrections, 29 runs: 2 to 3 s each on 4 vCPUs (AMD EPYC), summing to 78 s.", "Our DFT code, r²SCAN single point, 2 runs (64 atoms, 1 k-point): 45 s (charged cell) and 52 s on 4 vCPUs (Intel Xeon).", "Its runs, timed or not, include those on the perfect crystal, and any on an element, but not those behind its hull of competing phases."]}}